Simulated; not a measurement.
{"formula": "SrCoGa2", "space_group": "Cmcm", "property": "electric field gradients and quadrupole couplings", "method": {"name": "r²SCAN", "program": "dft", "known_error": "In our tests on 74 crystals, none a known magnet or with a U, 83 quadrupole couplings lay typically 10% from the measured ones, but small ones can be far off, and in four salts with nearly degenerate d orbitals Fe's Mössbauer splittings were mostly 1.6 to 3 times too large."}, "notes": ["The gradients are for atoms at rest. Vzz is the tensor's principal value of largest size. A coupling is the size of eQVzz/h, for the isotope's tabulated quadrupole moment Q (Stone, IAEA, INDC(NDS)-0833, 2021).", "The gradients are those of the magnetic state, whose order, uneven filling of the orbitals or slight distortion can give a site a gradient or an asymmetry that the structure's symmetry forbids. Where it makes a site's atoms differ, the largest is given. An NQR line leaves out the hyperfine field of that order, which would split it.", "The remaining notes are on the crystal's structure and ground state.", "r²SCAN puts the magnetic metals Cr, Fe and Co too low in energy beside many of their compounds, so one that has been made can seem unstable, most of all where that element is among its competing phases.", "r²SCAN can give a metal moments that are too large, or that the real one lacks, and can choose the wrong order."], "caution": "Some of these results are doubtful; see the notes after them.", "structure": {"cell": {"a": 4.013, "b": 11.437, "c": 7.172}, "sites": [["Sr", "4c", 0, 0.0495, 0.25], ["Co", "4c", 0, 0.7736, 0.25], ["Ga", "8f", 0, 0.3223, 0.0609]], "relaxed_in": "r²SCAN", "starting_structure": "a guess, made by putting other elements into a known structure and scaling its cell"}, "values": {"sites": {"Sr": {"Vzz_1e21_V_per_m2": 5.87, "asymmetry": 1.0, "isotope": "87Sr", "quadrupole_coupling_size_MHz": 43.3, "highest_NQR_line_MHz": 6.6}, "Co": {"Vzz_1e21_V_per_m2": -2.77, "asymmetry": 0.15, "isotope": "59Co", "quadrupole_coupling_size_MHz": 28.1, "highest_NQR_line_MHz": 6.01}, "Ga": {"Vzz_1e21_V_per_m2": 7.22, "asymmetry": 0.27, "Vzz_axis": "at 58° to its shortest bond (to Co)", "isotope": "69Ga", "quadrupole_coupling_size_MHz": 29.8, "highest_NQR_line_MHz": 15.1}}}, "ground_state": {"method": "r²SCAN", "program": "dft", "energy_above_hull_meV_per_atom": 169, "magnetic_order": "antiferromagnetic"}, "notes_on_the_results": {"notes": ["By Löwdin's projections, Ga's p orbital along the axis of Vzz holds 0.72 electrons, and the two across it 0.80 each on average. These counts move charge from anions to cations, so they compare only between sites with like neighbours, and to about 0.03 electron. In our tests an imbalance of under 0.2 electron followed the gradient poorly.", "At Sr and Co, a coarser mesh of k-points may change the gradient by up to a quarter, or by 0.04 × 10²¹ V/m² where it is small.", "Where the asymmetry is near 1, Vzz's sign and axis say little."]}, "run_times": {"this_property": ["r²SCAN single point with electric field gradients, with its SCF unconverged, 2 runs (8 atoms, 2,400 k-points, spin-polarised): 9.4 to 15 min each on 16 vCPUs (AMD EPYC).", "r²SCAN single point with electric field gradients (8 atoms, 2,400 k-points, spin-polarised): 6.3 min on 32 vCPUs (AMD EPYC).", "r²SCAN single point with electric field gradients (8 atoms, 1,152 k-points, spin-polarised): 6.3 min on 16 vCPUs (AMD EPYC).", "r²SCAN single point (8 atoms, 540 k-points, spin-polarised): 3.7 min on 16 vCPUs (AMD EPYC).", "Together these used 13 vCPU-hours."]}}